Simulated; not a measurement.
{"molecule": "RhH(CO)", "what": "How carbonylhydridorhodium ionises, takes up an electron and breaks into ions, in the gas", "formula": "CHORh", "ligands": {"CO": "carbonyl"}, "about": "Each species is calculated as one molecule in vacuum, in its lowest form found. Molecules are chosen to fill series, and some have never been made.", "series": ["The ions of MH(CO), in the gas", "The ions of Rh(CO)X, in the gas", "The ions of RhHL (L neutral), in the gas", "The ions of RhH(CO)ₙ, in the gas", "Ions by the loss of H from MH(CO), in the gas", "Ions by the loss of X from Rh(CO)X, in the gas", "Ions by the loss of H from RhHL (L neutral), in the gas", "Ions by the loss of H from RhH(CO)ₙ, in the gas", "Ions by the loss of CO from MH(CO), in the gas", "Ions by the loss of CO from Rh(CO)X, in the gas", "Ions by the loss of L from RhHL (L neutral), in the gas", "Ions by the loss of CO from RhH(CO)ₙ, in the gas"], "method": {"program": "PySCF 2.15.1, with density fitting. Our own code converges most of its orbitals, by direct minimisation, moves the atoms, and does some of its sums in a faster order.", "structures": "Relaxed in ωB97X-D3(BJ) and def2-TZVP (def2-SVP on C and H past 12 atoms), with core potentials beyond Kr, and with diffuse s and p functions for an anion. Differences of its forces gave the harmonic vibrations. Hirshfeld's charges and spins rest on spherical, spin-restricted Hartree–Fock atoms in their ground configurations, with fractional fillings.", "search": "A neutral's shapes, conformers and spins were searched with the learned potential OrbMol-v2, and then with DFT. Each ion was relaxed in its likely spins, first in def2-SVP, from the neutral's structure, from forms that the potential proposed and, with up to 8 atoms, from stretched and bent ones. It's the lowest form that any start reached, even if its bonds changed. Other isomers weren't searched for, and may lie lower.", "energies": "Differences of single points on those structures, with all electrons and scalar relativity (X2C), in x2c-TZVPPall with diffuse s, p and d functions (on H, x2c-TZVPall with a diffuse s). Each electronic state is the lowest found in ωB97X-D3(BJ), and the other methods start from it. Open shells are unrestricted, and so is a singlet where that was found to lower it. The main method is ωB97M-V, whose VV10 term is added after convergence, and B2GP-PLYP is a double hybrid. Each species has the spin that is lowest in ωB97M-V, unless all three other functionals put another lower. PBE0, and r²SCAN more so, tend to spread a hole or an extra electron too widely, which makes such ions too stable. An anion counts only if it holds its electron, in ωB97M-V and at its own structure, since the energy of one that doesn't depends on the basis.", "CCSD(T)": "On BHandHLYP's determinant of the same state, in x2c-QZVPPall with diffuse s to f functions (on H, x2c-TZVPPall with diffuse s and p). The empty orbitals are cut to the natural ones with fillings over about 10⁻⁴, and MP2 adds the rest. The valence is correlated, with the outer core of groups 1 to 12 and the filled d shell of groups 13 and 14. It isn't extrapolated to a complete basis.", "shared_terms": "Every method's value includes the same spin–orbit shift, from two-component X2C with Boettger's screening, in a split-valence basis, with 30% exact and 70% non-collinear Slater exchange, whose spin part is scaled where a transition metal's spin would otherwise change. In tests that scaling itself lowered a state by up to 0.14 eV (2% of an ionisation energy), and which states had it isn't recorded. The shift can also miss much of a degenerate level's lowering, which matters most in small radicals of heavy metals. Adiabatic values and thresholds are for 0 K, with the same unscaled zero-point energies. Vertical ones have none. An affinity is positive where the anion lies below the neutral.", "neutrals_whose_search_was_refined_in_PBE0-D3(BJ)_in_dft": ["CO"]}, "checks_against_measurements": ["On 24 measured vertical ionisation energies of transition metals' compounds (d⁰ and d¹⁰ halides and oxides, metallocenes and two carbonyls), ωB97M-V is off by a mean of 0.22 eV (2.3%), which passes the limit of 5% that was set beforehand, as do its trends. It had no case like this one, so this counts as unchecked.", "On 23 measured adiabatic ionisation energies of transition metals' compounds (small oxides, carbonyls, Cp compounds and three monofluorides), ωB97M-V is off by a mean of 0.22 eV (2.9%), which passes the limit of 5% that was set beforehand, as do its trends. It had no case like this one, so this counts as unchecked.", "On 36 measured adiabatic electron affinities of transition metals' compounds (mostly oxides and carbonyls, with only two halides), ωB97M-V is off by a mean of 0.20 eV (9.8%), which passes the limit of 12% that was set beforehand, as do its trends. It had no case like this one, so this counts as unchecked.", "On 14 measured vertical detachment energies (two thirds of them of metal halides' closed-shell anions), ωB97M-V is off by a mean of 0.13 eV (2.7%), but that is too few to judge. It gave no value for 1 more. Its mean signed error is -2.0%, and its largest is 0.22 eV. Its differences between related molecules are 17% off, and 5 of the 5 that are clearly not zero have the right sign. The other methods' mean errors are PBE0-D3(BJ) 11.1% on 14, r²SCAN-D4 15.0% on 14, B2GP-PLYP-D3(BJ) 5.4% on 14, CCSD(T) 1.2% on 14.", "On 16 measured thresholds of dissociative ionisation (of halomethanes, three hydrides and three carbonyls), ωB97M-V is off by a mean of 0.25 eV (2.1%), which passes the limit of 3% that was set beforehand, as do its trends. It had no case like this one, so this counts as unchecked.", "Vertical affinities and the other thresholds have no check of their own."], "check_of_the_search": "120 of these molecules, of up to 25 atoms, were drawn at random and calculated again from other starts, with twice the search. Of 63 main-group ones, 59 kept their ionisation energies and adiabatic affinity within 0.05 eV (about 0.5% of an ionisation energy), and in 1 a value changed by over 0.2 eV or only one search found the ion. Of 57 with a transition metal, 54 kept their ionisation energies and adiabatic affinity within 0.05 eV (about 0.5% of an ionisation energy), and in none a value changed by over 0.2 eV or only one search found the ion.", "check_in_a_second_code": "Psi4 1.11 repeated ωB97M-V's single points for 56 small molecules drawn at random, from its own first guess and with no search for the electronic state. Of 99 adiabatic ionisation energies and affinities, 88 agree within 0.02 eV (about 0.2% of an ionisation energy, or 1% of an affinity), and 9 differ by over 0.1 eV. In 8 of those Psi4's total energies are the higher, as they would be if it stopped in a higher state. The median difference is 0.3 meV. ", "doubts": ["Some of these results are doubtful; see the notes after them."], "ionisation": {"vertical_ionisation_energy": {"eV": {"ωB97M-V": 8.14, "PBE0-D3(BJ)": 8.2, "r²SCAN-D4": 8.27, "B2GP-PLYP-D3(BJ)": 8.39, "CCSD(T)": 8.31}, "agreement": "They agree on its sign, and span 0.25 eV (3% of ωB97M-V's).", "of_which_eV": {"spin–orbit": -0.02}}, "adiabatic_ionisation_energy": {"eV": {"ωB97M-V": 7.98, "PBE0-D3(BJ)": 8.13, "r²SCAN-D4": 8.27, "B2GP-PLYP-D3(BJ)": 8.34, "CCSD(T)": 8.24}, "agreement": "They agree on its sign, and span 0.36 eV (5% of ωB97M-V's).", "of_which_eV": {"zero-point": 0.01, "spin–orbit": -0.02}}, "the_ion's_relaxation_from_the_neutral's_structure_in_ωB97M-V_eV": -0.16, "the_orbital_that_is_emptied_in_ωB97M-V": {"percent_on": {"Rh 4d": 80, "Rh 5s": 13}, "rms_radius_Å": 1.2, "without_that_electron_it_is_a": "doublet"}}, "attachment": {"vertical_electron_affinity": {"eV": {"ωB97M-V": 0.4, "PBE0-D3(BJ)": 0.59, "r²SCAN-D4": 0.71, "B2GP-PLYP-D3(BJ)": 0.55, "CCSD(T)": 0.6}, "agreement": "They agree on its sign, and span 0.31 eV (77% of ωB97M-V's).", "of_which_eV": {"spin–orbit": 0.02}}, "adiabatic_electron_affinity": {"eV": {"ωB97M-V": 1.27, "PBE0-D3(BJ)": 1.23, "r²SCAN-D4": 1.25, "B2GP-PLYP-D3(BJ)": 1.34, "CCSD(T)": 1.29}, "agreement": "They agree on its sign, and span 0.11 eV (9% of ωB97M-V's).", "of_which_eV": {"zero-point": 0.05, "spin–orbit": 0.09}}, "anion's_vertical_detachment_energy": {"eV": {"ωB97M-V": 2.17, "PBE0-D3(BJ)": 2.09, "r²SCAN-D4": 2.14, "B2GP-PLYP-D3(BJ)": 2.47, "CCSD(T)": 2.36}, "agreement": "They agree on its sign, and span 0.38 eV (18% of ωB97M-V's).", "of_which_eV": {"spin–orbit": 0.01}}, "the_ion's_relaxation_from_the_neutral's_structure_in_ωB97M-V_eV": -0.75, "the_extra_electron's_orbital_in_the_relaxed_anion_in_ωB97M-V": {"percent_on": {"Rh 5s": 49, "Rh 4d": 43, "H 1s": 5}, "rms_radius_Å": 1.7, "without_that_electron_it_is_a": "triplet"}}, "breaking": {"a_threshold_is": "The least energy that an electron has to bring, for two parts at rest in their lowest forms. An ion can appear later than that, since no barrier or rate of breaking is calculated, and attachment happens only at the molecule's resonances, which aren't calculated either. A negative threshold means that the step gives out energy. To break a bond into neutrals or an ion pair, an electron usually has to excite the molecule first, which can take several eV more than the energy given. Only the breaks that are listed were calculated, and another, such as one within a ligand or the loss of H2 or HX, may need less.", "breaks": [{"parts": [{"species": "Rh(CO)", "name": "carbonylrhodium", "spins": {"Rh(CO)": "doublet", "Rh(CO)⁺": "triplet", "Rh(CO)⁻": "singlet"}, "in_ωB97M-V_eV": {"adiabatic ionisation energy": 7.68, "adiabatic electron affinity": 0.85}}, {"species": "H", "name": "hydrogen atom", "spins": {"H": "doublet", "H⁺": "singlet", "H⁻": "singlet"}, "in_ωB97M-V_eV": {"adiabatic ionisation energy": 13.45, "adiabatic electron affinity": 0.76}}], "thresholds": [{"bond dissociation energy at 0 K": "RhH(CO) → Rh(CO) + H", "eV": {"ωB97M-V": 2.64, "PBE0-D3(BJ)": 2.7, "r²SCAN-D4": 2.92, "B2GP-PLYP-D3(BJ)": 2.73, "CCSD(T)": 2.88}, "agreement": "They agree on its sign, and span 0.28 eV (11% of ωB97M-V's).", "of_which_eV": {"zero-point": -0.2, "spin–orbit": -0.08}}, {"dissociative ionisation": "e⁻ + RhH(CO) → Rh(CO)⁺ + H + 2 e⁻", "eV": {"ωB97M-V": 10.32, "PBE0-D3(BJ)": 10.5, "r²SCAN-D4": 10.86, "B2GP-PLYP-D3(BJ)": 10.7, "CCSD(T)": 10.74}, "agreement": "They agree on its sign, and span 0.54 eV (5% of ωB97M-V's).", "of_which_eV": {"zero-point": -0.2, "spin–orbit": -0.07}, "dissociation_energy_of_RhH(CO)⁺_into_these_in_ωB97M-V_eV": 2.34}, {"dissociative ionisation": "e⁻ + RhH(CO) → Rh(CO) + H⁺ + 2 e⁻", "eV": {"ωB97M-V": 16.09, "PBE0-D3(BJ)": 16.34, "r²SCAN-D4": 16.52, "B2GP-PLYP-D3(BJ)": 16.31, "CCSD(T)": 16.48}, "agreement": "They agree on its sign, and span 0.43 eV (3% of ωB97M-V's).", "of_which_eV": {"zero-point": -0.2, "spin–orbit": -0.08}, "dissociation_energy_of_RhH(CO)⁺_into_these_in_ωB97M-V_eV": 8.11}, {"dissociative attachment": "e⁻ + RhH(CO) → Rh(CO)⁻ + H", "eV": {"ωB97M-V": 1.79, "PBE0-D3(BJ)": 1.53, "r²SCAN-D4": 1.51, "B2GP-PLYP-D3(BJ)": 1.15, "CCSD(T)": 1.42}, "agreement": "They agree on its sign, and span 0.64 eV (36% of ωB97M-V's).", "of_which_eV": {"zero-point": -0.2, "spin–orbit": 0.0}, "dissociation_energy_of_RhH(CO)⁻_into_these_in_ωB97M-V_eV": 3.05}, {"dissociative attachment": "e⁻ + RhH(CO) → Rh(CO) + H⁻", "eV": {"ωB97M-V": 1.88, "PBE0-D3(BJ)": 2.12, "r²SCAN-D4": 2.24, "B2GP-PLYP-D3(BJ)": 2.22, "CCSD(T)": 2.16}, "agreement": "They agree on its sign, and span 0.36 eV (19% of ωB97M-V's).", "of_which_eV": {"zero-point": -0.2, "spin–orbit": -0.08}, "dissociation_energy_of_RhH(CO)⁻_into_these_in_ωB97M-V_eV": 3.14}, {"ion pair": "e⁻ + RhH(CO) → Rh(CO)⁺ + H⁻ + e⁻", "eV": {"ωB97M-V": 9.56, "PBE0-D3(BJ)": 9.91, "r²SCAN-D4": 10.18, "B2GP-PLYP-D3(BJ)": 10.2, "CCSD(T)": 10.02}, "agreement": "They agree on its sign, and span 0.64 eV (7% of ωB97M-V's).", "of_which_eV": {"zero-point": -0.2, "spin–orbit": -0.07}}]}, {"parts": [{"species": "RhH", "name": "rhodium monohydride", "spins": {"RhH": "triplet", "RhH⁺": "doublet", "RhH⁻": "doublet"}, "in_ωB97M-V_eV": {"adiabatic ionisation energy": 8.26, "adiabatic electron affinity": 0.78}}, {"species": "CO", "name": "carbon monoxide", "spins": {"CO": "singlet", "CO⁺": "doublet"}, "in_ωB97M-V_eV": {"adiabatic ionisation energy": 14.21}, "notes": ["No form of CO⁻ was found that holds its electron and lies less than 1 eV above CO, in ωB97X-D3(BJ) and without zero-point energy."]}], "thresholds": [{"bond dissociation energy at 0 K": "RhH(CO) → RhH + CO", "eV": {"ωB97M-V": 1.8, "PBE0-D3(BJ)": 2.09, "r²SCAN-D4": 2.39, "B2GP-PLYP-D3(BJ)": 2.31, "CCSD(T)": 2.14}, "agreement": "They agree on its sign, and span 0.59 eV (33% of ωB97M-V's).", "of_which_eV": {"zero-point": -0.14, "spin–orbit": -0.07}}, {"dissociative ionisation": "e⁻ + RhH(CO) → RhH⁺ + CO + 2 e⁻", "eV": {"ωB97M-V": 10.06, "PBE0-D3(BJ)": 10.63, "r²SCAN-D4": 11.08, "B2GP-PLYP-D3(BJ)": 10.79, "CCSD(T)": 10.52}, "agreement": "They agree on its sign, and span 1.02 eV (10% of ωB97M-V's).", "of_which_eV": {"zero-point": -0.12, "spin–orbit": -0.08}, "dissociation_energy_of_RhH(CO)⁺_into_these_in_ωB97M-V_eV": 2.08}, {"dissociative ionisation": "e⁻ + RhH(CO) → RhH + CO⁺ + 2 e⁻", "eV": {"ωB97M-V": 16.02, "PBE0-D3(BJ)": 16.07, "r²SCAN-D4": 16.22, "B2GP-PLYP-D3(BJ)": 16.34, "CCSD(T)": 16.14}, "agreement": "They agree on its sign, and span 0.32 eV (2% of ωB97M-V's).", "of_which_eV": {"zero-point": -0.13, "spin–orbit": -0.07}, "dissociation_energy_of_RhH(CO)⁺_into_these_in_ωB97M-V_eV": 8.03}, {"dissociative attachment": "e⁻ + RhH(CO) → RhH⁻ + CO", "eV": {"ωB97M-V": 1.02, "PBE0-D3(BJ)": 1.3, "r²SCAN-D4": 1.47, "B2GP-PLYP-D3(BJ)": 1.69, "CCSD(T)": 1.19}, "agreement": "They agree on its sign, and span 0.67 eV (66% of ωB97M-V's).", "of_which_eV": {"zero-point": -0.15, "spin–orbit": -0.07}, "dissociation_energy_of_RhH(CO)⁻_into_these_in_ωB97M-V_eV": 2.29}, {"ion pair": "e⁻ + RhH(CO) → RhH⁻ + CO⁺ + e⁻", "eV": {"ωB97M-V": 15.23, "PBE0-D3(BJ)": 15.28, "r²SCAN-D4": 15.31, "B2GP-PLYP-D3(BJ)": 15.72, "CCSD(T)": 15.19}, "agreement": "They agree on its sign, and span 0.53 eV (3% of ωB97M-V's).", "of_which_eV": {"zero-point": -0.14, "spin–orbit": -0.07}}]}], "notes": ["In ωB97M-V the lowest dissociative ionisation here is e⁻ + RhH(CO) → RhH⁺ + CO + 2 e⁻, at 10.06 eV. Another is lower in PBE0-D3(BJ), r²SCAN-D4 and B2GP-PLYP-D3(BJ).", "In ωB97M-V the lowest dissociative attachment here is e⁻ + RhH(CO) → RhH⁻ + CO, at 1.02 eV. Another is lower in B2GP-PLYP-D3(BJ)."]}, "structures": [{"species": "RhH(CO)", "spin": "singlet", "spins_relaxed": ["singlet", "triplet"], "starts_relaxed": {"by the learned potential": 38, "by DFT": 11}, "in_ωB97X-D3(BJ)": {"parts": [{"part": "Rh", "count": 1, "Hirshfeld_charge_e": 0.18}, {"part": "H", "count": 1, "distances_Å": {"Rh–H": 1.518}, "Hirshfeld_charge_e": -0.07}, {"part": "CO", "count": 1, "distances_Å": {"Rh–C": 1.78}, "Hirshfeld_charge_e": -0.11}], "angles_degrees": {"C–Rh–H": [81]}, "zero_point_energy_eV": 0.4, "harmonic_wavenumbers_cm⁻¹": "350 401 543 805 2116 2242", "atoms_Å": "Rh 0.000 0.000 0.000; H -0.522 1.001 1.015; C 0.311 -0.934 1.483; O 0.499 -1.509 2.456"}}, {"species": "RhH(CO)⁺", "spin": "doublet", "⟨S²⟩_in_ωB97M-V": 0.75, "spins_relaxed": ["doublet", "quartet"], "starts_relaxed": {"by the learned potential": 24, "by DFT": 7}, "in_ωB97X-D3(BJ)": {"parts": [{"part": "Rh", "count": 1, "Hirshfeld_charge_e": 0.75, "Hirshfeld_spin": 0.98}, {"part": "H", "count": 1, "distances_Å": {"Rh–H": 1.501}, "Hirshfeld_charge_e": 0.04, "Hirshfeld_spin": -0.01}, {"part": "CO", "count": 1, "distances_Å": {"Rh–C": 1.885}, "Hirshfeld_charge_e": 0.21, "Hirshfeld_spin": 0.03}], "angles_degrees": {"C–Rh–H": [81]}, "zero_point_energy_eV": 0.406, "harmonic_wavenumbers_cm⁻¹": "346 363 436 792 2292 2322", "atoms_Å": "Rh 0.000 0.000 0.000; H -0.500 0.982 1.018; C 0.334 -0.991 1.568; O 0.524 -1.560 2.513"}}, {"species": "RhH(CO)⁻", "spin": "doublet", "⟨S²⟩_in_ωB97M-V": 0.76, "spins_relaxed": ["doublet", "quartet"], "starts_relaxed": {"by the learned potential": 20, "by DFT": 7}, "in_ωB97X-D3(BJ)": {"parts": [{"part": "Rh", "count": 1, "Hirshfeld_charge_e": -0.3, "Hirshfeld_spin": 1.07}, {"part": "H", "count": 1, "distances_Å": {"Rh–H": 1.747}, "Hirshfeld_charge_e": -0.32, "Hirshfeld_spin": 0.0}, {"part": "CO", "count": 1, "distances_Å": {"Rh–C": 1.831}, "Hirshfeld_charge_e": -0.38, "Hirshfeld_spin": -0.07}], "angles_degrees": {"C–Rh–H": [180]}, "zero_point_energy_eV": 0.351, "harmonic_wavenumbers_cm⁻¹": "207 214 528 599 599 1521 1993", "atoms_Å": "Rh 0.000 0.000 0.000; H -0.336 1.481 -0.862; C 0.353 -1.552 0.906; O 0.578 -2.537 1.483"}}], "notes_on_the_results": {"doubts": ["ωB97M-V is 0.46 eV from CCSD(T) for e⁻ + RhH(CO) → Rh(CO)⁺ + H⁻ + e⁻ (and over 0.35 eV for 4 more thresholds), so the main value is unsure.", "CCSD(T) is unsure, since its triples move it by 0.63 eV for e⁻ + RhH(CO) → RhH⁺ + CO + 2 e⁻ (and over 0.6 eV for 2 more thresholds).", "In the reference determinant of CCSD(T), RhH⁻ is a mixture of spins (⟨S²⟩ is 1.13, against 0.75 for a pure doublet), which makes CCSD(T) and B2GP-PLYP-D3(BJ) less sure.", "In B2GP-PLYP-D3(BJ), RhH(CO)⁻ at the neutral's structure slid away from the electronic state that it started in."]}, "run_times": ["search over shapes, conformers and spins, with the learned potential OrbMol-v2, 3 runs (2 to 4 atoms): 13 to 21 s each on 4 vCPUs (AMD EPYC).", "ωB97X-D3(BJ) relaxations of a neutral species, with its vibrations, and its single points in four functionals and with spin–orbit coupling, and its ions at that structure, its Hartree–Fock orbitals and its dipole in small fields, in PySCF, 5 runs (1 to 4 atoms): 6 to 384 s each on 4 vCPUs (AMD EPYC).", "CCSD(T) in a quadruple-zeta basis, in PySCF, 12 runs (3 to 4 atoms): 57 to 406 s each on 8 vCPUs (AMD EPYC, Intel Xeon).", "search over the ions' shapes, conformers and spins, with the learned potential OrbMol-v2, 2 runs (3 to 4 atoms): 18 to 27 s each on 4 vCPUs (AMD EPYC).", "ωB97X-D3(BJ) relaxations of a cation, with its vibrations, and its single points in four functionals and with spin–orbit coupling, in PySCF, 5 runs (1 to 4 atoms): 4 to 246 s each on 4 vCPUs (AMD EPYC).", "ωB97X-D3(BJ) relaxations of an anion, with its vibrations, and its single points in four functionals and with spin–orbit coupling, in PySCF, 4 runs (1 to 4 atoms): 4 to 599 s each on 4 vCPUs (AMD EPYC, Intel Xeon).", "CCSD(T) in a quadruple-zeta basis, in PySCF, 8 runs (1 to 2 atoms): 4 to 75 s each on 4 vCPUs (AMD EPYC).", "ωB97X-D3(BJ) relaxations of an anion, in PySCF (2 atoms): 14 s on 4 vCPUs (AMD EPYC).", "a repeat of a neutral's Hartree–Fock orbitals, in PySCF (4 atoms): 9 s on 16 vCPUs (AMD EPYC)."]}